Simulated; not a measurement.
{"formula": "Ti2VO4", "space_group": "Fdd2", "property": "refractive index and optical absorption", "method": {"name": "r²SCAN+U by independent particles, moved to HSE06's gap, without excitons, local fields, phonons or spin–orbit coupling", "program": "dft", "known_error": "We have no test on magnets, and in our tests on 54 other crystals with direct gaps over 1.2 eV, it missed the refractive index measured below the gap by 3% on average."}, "notes": ["HSE06 can hold up moments and open a false gap in a compound that is really a metal, as many with one d electron or a mixed valence are.", "The onsets share the error of HSE06's gap. In our tests on seven magnetic oxides of Ti or V, HSE06's gap was 0.9 to 2.2 eV wider than the measured one.", "Coordinates of k are in the reciprocal axes of the conventional cell.", "The remaining notes are on the crystal's structure and ground state.", "In our tests on oxides, the gap in r²SCAN with a U missed measured ones by 0.5 eV on average, and was about as often too wide as too narrow.", "r²SCAN+U can choose the wrong magnetic order, or give one to a crystal that really has none."], "caution": "Some of these results are doubtful; see the notes after them.", "values": {"refractive_index_at_long_wavelengths": 2.51, "electronic_permittivity": 6.32, "refractive_index_at_589_nm": 2.85, "refractive_index_at_589_nm_by_polarisation": {"along a": 2.95, "along b": 2.73, "along c": 2.87}, "birefringence_at_long_wavelengths": 0.042, "birefringence_at_589_nm": 0.217, "abbe_number": null, "onset_of_direct_absorption_at_1_per_μm_eV": 1.59, "onset_above_band_gap_eV": 0.12, "onset_of_direct_absorption_at_10_per_μm_eV": 2.34, "direct_absorption_at_589_nm_per_μm": 4.5, "efficiency_of_an_ideal_solar_cell_0.5_μm_thick_by_direct_absorption_percent": 27.3}, "structure": {"cell": {"a": 9.823, "b": 9.999, "c": 6.056}, "sites": [["Ti", "16b", 0.027, 0.2547, 0], ["V", "8a", 0, 0, 0.2346], ["O", "16b", 0.1025, 0.3315, 0.2665], ["O", "16b", 0.1226, 0.3312, 0.7272]], "relaxed_in": "r²SCAN+U (U = 1.4 eV on Ti and 1 eV on V)", "starting_structure": "a calculated one from the Alexandria database"}, "ground_state": {"method": "r²SCAN+U", "program": "dft", "energy_above_hull_meV_per_atom": 49, "magnetic_order": "ferrimagnetic"}, "notes_on_the_results": {"notes": ["Every transition is moved up by 0.84 eV, which makes the least direct gap 1.58 eV, as in HSE06. The band gap in HSE06 is 1.46 eV, and without a phonon or the flip of a spin nothing is absorbed between the two.", "The transition across r²SCAN+U's least direct gap, at a point near k = (0, 0.5, 0), is weak: its Kane energy 2|p|²/m is 0.19 eV, as a mean over polarisations (0.00 along a, 0.58 along b and 0.00 along c). No transition at that point up to 3.0 eV higher has a mean Kane energy of 1 eV.", "Some polarisation reaches 1 per μm at 1.58 eV, and at 1.79 eV all of them do, a spread of 0.21 eV. By axis, it is first reached at 1.69 eV along a, 1.58 eV along b and 1.79 eV along c.", "Up to 9 eV, the mean ε₂, smoothed, has a peak of 5.0 at 2.9 eV.", "Light of 589 nm lies above the direct gap, so the index there is the real part of a complex one, which we haven't tested and which can change fast with the wavelength. The mean index rises by 0.1253 from 656 to 486 nm, for an Abbe number of 14.8, which doesn't count, since the crystal absorbs at or near those wavelengths.", "Sunlight (AM1.5G) offers 30.3 mA/cm² above the band gap of 1.46 eV, of which a film 500 nm thick on a mirror, with no reflection at its front, absorbs 25.5 by direct transitions. With only the radiative loss of a perfect absorber with that gap, a film's efficiency would be 27.3%. That is as uncertain as the absorption near the edge.", "The shift exceeds the gap that it corrects, so the strength of the absorption near the edge is uncertain. Where that absorption is strong, the index is uncertain too, even at long wavelengths. In a magnet one shift for all transitions is crude, and those within an ion's own shell, which colour many such crystals, are missing.", "The remaining notes are on the crystal's structure and ground state.", "The lowest calculated mixture of competing phases rests on the fitted energy of V, with which that metal's compounds are usually off by 0.1 eV for each of its atoms, and seldom by over 0.3. Alloys and other metal-rich compounds of V are left out in r²SCAN+U, and one of them might lower the mixture."]}, "run_times": {"this_property": ["HSE06 single point with band energies (14 atoms, 45 k-points, bands at 5 k-points, spin-polarised): 65 s on 16 vCPUs (AMD EPYC).", "r²SCAN+U single point with independent-particle optics, 2 runs (14 atoms, 256 k-points, spin-polarised): 44 s (1 k-point for the optics, 48 empty bands) and 5.8 min (66 empty bands) on 16 vCPUs (AMD EPYC).", "Together these used 2.0 vCPU-hours."]}}